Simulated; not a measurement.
{"formula": "Sc4In3Al", "space_group": "P4/mmm", "property": "orbital make-up of the electronic states", "method": {"name": "r²SCAN, with Löwdin's projections of the states", "program": "our DFT code", "known_error": "In our tests on 61 crystals, our DFT code and VASP agreed within 0.05 eV on a centre and 1 point on a share nine times in ten, but another choice of orbitals often changes a share by 10 to 60% of itself, and typically moves a centre by 0.1 eV, or by 0.3 for an early metal's d and 0.7 for a metal's p."}, "notes": ["Our DFT code projects the states on free atoms' orbitals, made orthogonal by Löwdin's method, and our own script averages over energy, so counts and shares are approximate.", "A shell's centre is the mean energy of the middle 80% of its filled states, over all its element's atoms, and its marks are the means around their 10% and 90% points. Its count includes its share of the bonds, so a formally empty shell has one too.", "Energies are from the Fermi level, and states are counted down to −17 eV. A shell may have gaps between its marks, so its centre is a mean and needn't be a level. Weight in a distant band can pull a mark far out, and the centre too.", "Densities of states are of both spins, and are converged to about 5%, except beside narrow peaks and in dips. Those at the Fermi level are averaged over about 0.1 eV, so beside a steep edge they take in its tail.", "The rest of the states lies in shells that aren't named, such as most elements' outer s, or in no orbital, as between the atoms. Most metals' empty p shells aren't projected on, so their neighbours' counts and shares take in part of that weight.", "The d shell of Sc is wide enough to take in part of the neighbours' states, so its weight in the filled states and at the Fermi level can be too high.", "These states are calculated without spin–orbit coupling, which would split In 5p.", "The remaining notes are on the crystal's structure and ground state.", "r²SCAN can give a metal moments that are too large, or that the real one lacks, and can choose the wrong order."], "caution": "The crystal's structure or ground state is in some doubt; see the notes after the results.", "values": {"filled_shells": {"Sc 3d": {"electrons_per_atom": 1.9, "centre_eV": -1.48, "lower_mark_eV": -4.5, "upper_mark_eV": -0.3}, "In 5s": {"electrons_per_atom": 1.1, "centre_eV": -5.94, "lower_mark_eV": -8.2, "upper_mark_eV": -2.8}, "In 5p": {"electrons_per_atom": 2.4, "centre_eV": -2.58, "lower_mark_eV": -6.4, "upper_mark_eV": -0.8}, "Al 3p": {"electrons_per_atom": 2.5, "centre_eV": -2.43, "lower_mark_eV": -5.6, "upper_mark_eV": -0.8}}, "states_at_the_fermi_level_per_eV_per_atom": 0.54, "mean_states_per_eV_per_atom_in_ranges_from_the_fermi_level": {"−1.5 to 0 eV": 0.63, "−0.3 to 0 eV": 0.51, "0 to 0.3 eV": 0.54, "0 to 1.5 eV": 0.73}, "shares_at_the_fermi_level_percent": {"Sc 3d": 74, "In 5p": 13, "Al 3p": 4, "In 5s": 1, "the rest": 7}, "states_at_the_fermi_level_per_eV_per_atom_of_its_element": {"Sc 3d": 0.8, "In 5s": 0.018, "In 5p": 0.19, "Al 3p": 0.16}}, "structure": {"cell": {"a": 3.157, "c": 17.278}, "sites": [["Sc", "2g", 0, 0, 0.128], ["Sc", "2g", 0, 0, 0.3845], ["In", "1c", 0.5, 0.5, 0], ["In", "2h", 0.5, 0.5, 0.2551], ["Al", "1d", 0.5, 0.5, 0.5]], "relaxed_in": "r²SCAN", "starting_structure": "a calculated one from the Alexandria database"}, "ground_state": {"method": "r²SCAN", "program": "our DFT code", "energy_above_hull_meV_per_atom": 6, "magnetic_order": "antiferromagnetic", "kind_of_order_is_decided_in_this_method": false}, "notes_on_the_results": {"notes": ["Within 1.5 eV of the Fermi level the density of states, per eV and atom and averaged over about 0.1 eV, is highest (0.96) at +0.95 eV. Within 1.5 eV of the Fermi level it is lowest (0.50) at −0.20 eV.", "The remaining notes are on the crystal's structure and ground state.", "The magnetic order is undecided, since the lowest states are too close to rank with confidence."]}, "run_times": {"this_property": ["Our DFT code, r²SCAN single point with density of states (8 atoms, 363 k-points, 1,764-point k-mesh for the density of states, spin-polarised): 49 s on 16 vCPUs (AMD EPYC)."]}}